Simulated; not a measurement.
{"formula": "Tl4OTe", "space_group": "P2_1/m", "property": "relaxed structure and formation energy", "method": {"name": "r²SCAN+rVV10", "program": "our DFT code", "known_error": "On layered crystals in our tests, it missed measured formation enthalpies by 0.08 eV per atom and volumes by 1.9% on average. Its competing phases and elements may have used any of our builds. Put on one zero, their energies agreed within 0.13 meV per atom in nine of ten, but about one magnetic run in fifty ended in another state."}, "notes": ["A learned potential took the relaxation's first steps, and DFT finished it. No distortion of lower symmetry was looked for, except any that an order of spins or orbitals brings, so the crystal may be unstable against one.", "The values with spin–orbit coupling rest on a further run, with no atom moved. All the others leave it out. In our tests on six compounds, our DFT code and VASP differed by 0.01 eV per atom on average in the coupling's effect on the formation energy.", "The hull is built from a list of measured and predicted phases of these elements, in the same method. Most of those were relaxed by a learned potential and then loosely by DFT, which in a few left the potential's cell as it was.", "Without spin–orbit coupling, which lowers free atoms of Tl, Pb, Bi and Po, the cohesive energy is too high.", "A label such as Tl1 counts that element's sites, in the structure's order.", "The formation energy is relative to hcp Tl, O₂ molecules and trigonal Te.", "Our list of phases has no other structure of this formula, so none was compared."], "caution": "Some of these results are doubtful; see the notes after them.", "structure": {"cell": {"a": 6.835, "b": 7.1, "c": 7.544, "beta": 98.4}, "sites": [["Tl", "2e", 0.1135, 0.25, 0.1709], ["Tl", "2e", 0.5693, 0.25, 0.9496], ["Tl", "4f", 0.2924, 0.0021, 0.6056], ["O", "2e", 0.7827, 0.25, 0.2126], ["Te", "2e", 0.9306, 0.25, 0.7358]], "relaxed_in": "r²SCAN+rVV10", "before_relaxation": {"source": "a calculated one from the Alexandria database", "space_group": "P2_1/m", "cell": {"a": 7.522, "b": 7.333, "c": 7.604, "beta": 94.56}, "sites": [["Tl", "2e", 0.0769, 0.25, 0.1577], ["Tl", "2e", 0.5943, 0.25, 0.9422], ["Tl", "4f", 0.281, 0.0008, 0.5976], ["O", "2e", 0.7685, 0.25, 0.2066], ["Te", "2e", 0.9389, 0.25, 0.7207]]}}, "values": {"formation_energy_eV_per_atom": -0.46, "energy_above_hull_meV_per_atom": 69, "cohesive_energy_eV_per_atom": 2.92, "band_gap_eV": 0.0, "states_at_fermi_level_per_eV_per_atom": 0.018, "unenhanced_sommerfeld_coefficient_mJ_per_K2_per_mol_of_atoms": 0.04, "density_g_per_cm3": 8.81, "volume_Å3_per_atom": 30.18, "magnetic_order": "none", "formation_energy_with_spin_orbit_eV_per_atom": -0.395, "band_gap_with_spin_orbit_eV": 0.0, "states_at_fermi_level_with_spin_orbit_per_eV_per_atom": 0.02, "dimensions_of_bonding": 2, "is_polar": false, "nearest_neighbours_Å": {"Tl–O": 2.28, "Tl–Te": 3.14}, "neighbours": {"Tl1": "1 O at 2.33 Å and 3 Te (1 at 3.34 and 2 at 3.64 Å) [TlOTe₃, all to one side, with angles of 82, 84, 99 and 154°]", "Tl2": "1 O at 2.28 Å and 1 Te at 3.14 Å (O–Tl–Te 90°) [1 more Te at 4.43 Å]", "Tl3": "1 O at 2.36 Å and 2 Te at 3.30 and 3.32 Å [distorted TlOTe₂ trigonal pyramid]", "O": "4 Tl (1 at 2.28, 1 at 2.33 and 2 at 2.36 Å) [OTl₄ tetrahedron, angles 99 to 113°]", "Te": "8 Tl at 3.14 to 3.64 Å"}, "shortest_distances_of_other_pairs_Å": {"Tl–Tl": 3.45}, "lowest_mixture_of_other_formulas": [{"formula": "Tl6OTe2", "space_group": "C2/m", "share_of_atoms": 0.75, "formation_energy_eV_per_atom": -0.478, "structure_is_by_analogy": true}, {"formula": "Tl2O", "space_group": "R-3m", "share_of_atoms": 0.25, "formation_energy_eV_per_atom": -0.68, "structure_is_from": "the Materials Project"}], "energy_above_that_mixture_meV_per_atom": 69}, "notes_on_the_results": {"notes": ["The states at the Fermi level are averaged over about 0.1 eV. The mesh of k-points doesn't resolve so few, so they and the Sommerfeld coefficient are only rough.", "Through its 1 O and 3 Te, Tl1 shares edges with 5 Tl, and corners with 14 Tl (Tl–Te–Tl 65 to 154°). Through its 1 O and 1 Te, Tl2 shares an edge with 1 Tl, and corners with 8 Tl (Tl–O/Te–Tl 79 to 146°). Through its 1 O and 2 Te, Tl3 shares edges with 3 Tl, and corners with 11 Tl (Tl–Te/O–Tl 64 to 146°).", "The strongest bonds, judged by their lengths, form layers, and the shortest contact between those is Tl–Tl at 3.45 Å.", "No moments survive from a start with parallel spins.", "Any gap is under 0.05 eV, as the valence and conduction bands touch or nearly do.", "With spin–orbit coupling it has no gap, as the valence and conduction bands overlap by at least 0.05 eV. Without it there is none, as they touch.", "Its bands, in r²SCAN+rVV10, touch or overlap only slightly, and that functional can close a real gap."]}, "run_times": {"relaxation_and_ground_state": ["The learned potential PET-MAD, first guess at the structure, which DFT may not use (12 atoms): 14 s on 4 vCPUs (Intel Xeon).", "Our DFT code, r²SCAN+rVV10 single point, 3 runs (12 atoms): from 9 s (36 k-points, spin-polarised, light settings) to 12 s (24 k-points, spin-polarised) on 4 vCPUs (Intel Xeon 6975P-C), summing to 31 s.", "Our DFT code, r²SCAN+rVV10 relaxation, 2 runs (12 atoms): 24 s (54 k-points, 6 steps) and 60 s (48 k-points, 8 steps) on 4 vCPUs (Intel Xeon).", "Our DFT code, r²SCAN+rVV10 relaxation (12 atoms, 120 k-points, 2 steps): 11 s on 16 vCPUs (Intel Xeon).", "Our DFT code, r²SCAN+rVV10 relaxation (12 atoms, 280 k-points, 2 steps): 3 s on one H100 GPU.", "Our DFT code, r²SCAN+rVV10 single point with band energies (12 atoms, 126 k-points, bands at 208 k-points): 17 s on 16 vCPUs (AMD EPYC).", "Our DFT code, r²SCAN+rVV10 single point with band energies (12 atoms, 126 k-points, bands at 16 k-points): 21 s on 4 vCPUs (AMD EPYC 9R45).", "Our DFT code, r²SCAN+rVV10 single point with density of states (12 atoms, 54 k-points, 432-point k-mesh for the density of states): 20 s on 16 vCPUs (Intel Xeon).", "Our DFT code, r²SCAN+rVV10+SOC single point with density of states (12 atoms, 54 k-points, 432-point k-mesh for the density of states): 3.4 min on 16 vCPUs (Intel Xeon Platinum 8488C).", "Our DFT code, r²SCAN+rVV10+SOC single point with band energies (12 atoms, 54 k-points, bands at 14 k-points): 82 s on 4 vCPUs (Intel Xeon Platinum 8124M).", "Together these used 82 vCPU-minutes and 3 s of an H100."]}}